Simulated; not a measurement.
{"formula": "ErCrO3", "space_group": "Pnma", "property": "electric field gradients and quadrupole couplings", "method": {"name": "r²SCAN+U (U = 1 eV on Cr)", "program": "our DFT code", "known_error": "In our tests on 74 crystals, none a known magnet or with a U, 83 quadrupole couplings lay typically 10% from the measured ones, but small ones can be far off, and in four salts with nearly degenerate d orbitals Fe's Mössbauer splittings were mostly 1.6 to 3 times too large."}, "notes": ["The gradients are for atoms at rest. Vzz is the tensor's principal value of largest size. A coupling is the size of eQVzz/h, for the isotope's tabulated quadrupole moment Q (Stone, IAEA, INDC(NDS)-0833, 2021). A site's number counts its element's sites in the structure's order.", "The gradients are those of the magnetic state, whose order, uneven filling of the orbitals or slight distortion can give a site a gradient or an asymmetry that the structure's symmetry forbids. Where it makes a site's atoms differ, the largest is given. An NQR line leaves out the hyperfine field of that order, which would split it.", "Any hyperfine field from the 4f moments of Er is left out.", "The remaining notes are on the crystal's structure and ground state.", "Er is calculated as trivalent, with its 4f electrons held in the core, so their moment and levels are left out. Its PAW file is pslibrary's, regenerated with an added f projector that was set by agreement with VASP.", "In our tests on oxides, the gap in r²SCAN with a U missed measured ones by 0.5 eV on average, and was about as often too wide as too narrow.", "r²SCAN+U can choose the wrong magnetic order, or give one to a crystal that really has none."], "caution": "The crystal's structure or ground state is in some doubt; see the notes after the results.", "structure": {"cell": {"a": 5.515, "b": 7.496, "c": 5.191}, "sites": [["Er", "4c", 0.0709, 0.25, 0.4799], ["Cr", "4a", 0, 0, 0], ["O", "4c", 0.4602, 0.25, 0.6134], ["O", "8d", 0.1964, 0.5574, 0.6908]], "relaxed_in": "r²SCAN+U (U = 1 eV on Cr)", "starting_structure": "a measured one from the Crystallography Open Database"}, "values": {"sites": {"Er": {"Vzz_1e21_V_per_m2": null}, "Cr": {"Vzz_1e21_V_per_m2": 0.89, "asymmetry": 0.46, "isotope": "53Cr", "quadrupole_coupling_size_MHz": 3.24, "highest_NQR_line_MHz": 1.68}, "O1": {"Vzz_1e21_V_per_m2": 4.8, "asymmetry": 0.31, "Vzz_axis": "along b", "isotope": "17O", "quadrupole_coupling_size_MHz": 2.97, "highest_NQR_line_MHz": 0.874}, "O2": {"Vzz_1e21_V_per_m2": 4.8, "asymmetry": 0.45, "Vzz_axis": "at 20° to its shortest bond (to Cr)", "isotope": "17O", "quadrupole_coupling_size_MHz": 2.97, "highest_NQR_line_MHz": 0.859}}}, "ground_state": {"method": "r²SCAN+U", "program": "our DFT code", "energy_above_hull_meV_per_atom": 0, "magnetic_order_without_4f_moments": "antiferromagnetic"}, "notes_on_the_results": {"notes": ["In 10²¹ V/m², Vzz comes out as −16.9 (asymmetry 0.44) at Er. That isn't given as a value, since the 4f electrons are frozen as a round shell, which leaves out their own gradient.", "By Löwdin's projections, O1's p orbital along the axis of Vzz holds 1.61 electrons, and the two across it 1.71 each on average; O2's p orbital along the axis of Vzz holds 1.61 electrons, and the two across it 1.71 each on average. These counts move charge from anions to cations, so they compare only between sites with like neighbours, and to about 0.03 electron. In our tests an imbalance of under 0.2 electron followed the gradient poorly.", "The remaining notes are on the crystal's structure and ground state.", "Learned potentials relaxed some other structures of this formula and put them higher, and DFT didn't calculate them, so one may still be lower."]}, "run_times": {"this_property": ["Our DFT code, r²SCAN+U single point with electric field gradients (20 atoms, 200 k-points, spin-polarised): 29 s on 16 vCPUs (AMD EPYC).", "Our DFT code, r²SCAN+U single point (20 atoms, 200 k-points, spin-polarised): 36 s on 16 vCPUs (AMD EPYC).", "Together these used 17 vCPU-minutes."]}}